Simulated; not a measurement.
{"formula": "AgCuHgSnS4", "space_group": "I-4", "property": "surface energy and work function", "of": {"face": "(0 0 1)", "terminations": ["half a plane of AgCu, with 2 S at 1.31 Å beneath it as cut", "half a plane of AgCu, with 2 S at 1.31 Å beneath it as cut"]}, "method": {"name": "r²SCAN on a slab", "program": "dft", "known_error": "In our r²SCAN tests, work functions were 0.2 eV too low on average and up to 0.7 (37 faces of 16 crystals), and five elements' mean surface energies within 21% of measurement; compounds' are untested."}, "notes": ["The surface stress is rough: in our test on one face of a metal, it went from 0.8 to 1.9 N/m with the mesh and the thickness.", "The cut leaves half of one plane on each side, and a face that ends in a whole plane can have very different values.", "The cut breaks 6.1 Ag–S (2.55 Å) and 6.1 Cu–S (2.29 Å) bonds per nm², for the two new faces together.", "The slab's two sides end in the same planes, but their atoms may lie differently, so its energy and stress are their means, and any pair of numbers has one for each.", "The slab is bare and stoichiometric. A learned potential (PET-OMat) chose its cut and starting positions, from which r²SCAN relaxed it, with its middle held. A reconstruction may have been missed, and no other thickness was tried.", "The values leave out spin–orbit coupling.", "The remaining notes are on the crystal's structure and ground state.", "r²SCAN puts Cu's and Ag's filled d levels too high, so such a compound's gap is typically 0.6 to 1.1 eV too narrow, and can close."], "caution": "Some of these results are doubtful; see the notes after them.", "values": {"mean_surface_energy_J_per_m2": 0.44, "work_function_eV": null, "mean_tensile_surface_stress_averaged_over_directions_N_per_m": -0.2, "outer_atoms_move_out_from_slab_middle_A": [{"Ag": -0.29, "Cu": -0.98}, {"Ag": -0.99, "Cu": -1.18}]}, "structure": {"cell": {"a": 5.737, "c": 11.142}, "sites": [["Ag", "2a", 0, 0, 0], ["Cu", "2b", 0, 0, 0.5], ["Hg", "2c", 0, 0.5, 0.25], ["Sn", "2d", 0, 0.5, 0.75], ["S", "8g", 0.2199, 0.2426, 0.6176]], "relaxed_in": "r²SCAN", "starting_structure": "a calculated one from the Open Quantum Materials Database", "slab": {"atoms": 48, "thickness_A": 16.7, "surface_cell": {"a": 8.11, "b": 8.11, "gamma": 90.0}}}, "ground_state": {"method": "r²SCAN", "program": "dft", "energy_above_hull_meV_per_atom": 2, "magnetic_order": "none"}, "notes_on_the_results": {"notes": ["The crystal has next to no gap, but the slab has one of 0.44 eV, and its Fermi level is taken at the middle of that. So its levels are unreliable, and aren't given as values.", "Relaxing moves Cu atoms by up to 1.2 Å, so the values are of a face that has rearranged, and may no longer end as it was cut."]}, "run_times": {"this_property": ["The learned potential PET-OMat, first guess at the structure, which DFT may not use (8 atoms): 11 s on 4 vCPUs (AMD EPYC).", "The learned potential PET-OMat, screening and relaxations of candidate slabs, 3 runs (at most 112 atoms): from 70 s (1 face) to 5.3 min (14 faces) on 16 vCPUs (AMD EPYC), summing to 7.7 min.", "r²SCAN relaxation in a fixed cell, 5 runs (cell with vacuum): from 77 s (48 atoms, 25 k-points, 7 steps) to 3.8 min (64 atoms, 16 k-points, 7 steps) on 16 vCPUs (AMD EPYC), summing to 12 min.", "r²SCAN single point, 10 runs: from 38 s (8 atoms, 1,260 k-points) to 7.0 min (48 atoms, 48 k-points, cell with vacuum) on 16 vCPUs, summing to 21 min.", "r²SCAN single point with band energies, 3 runs (cell with vacuum): from 2.5 min (32 atoms, 60 k-points, bands at 22 k-points) to 4.5 min (48 atoms, 49 k-points, bands at 20 k-points) on 16 vCPUs, summing to 10 min.", "Together these used 14 vCPU-hours.", "These runs were for 5 cuts of its faces together."]}}